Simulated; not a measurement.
{"formula": "Mg2ZnSnF8", "space_group": "Cmmm", "property": "relaxed structure and formation energy", "method": {"name": "r²SCAN", "program": "dft", "known_error": "On oxides and halides in our tests, it missed measured formation enthalpies by 0.07 eV per atom and volumes by 1% on average. Its competing phases and elements may have used one too. Put on one zero, their energies agreed within 0.13 meV per atom in nine of ten, but about one magnetic run in fifty ended in another state."}, "notes": ["A learned potential took the relaxation's first steps, and DFT finished it. No distortion of lower symmetry was looked for, except any that an order of spins or orbitals brings, so the crystal may be unstable against one.", "The values with spin–orbit coupling rest on a further run, with no atom moved. All the others leave it out.", "The hull is built from a list of measured and predicted phases of these elements, in the same method. Most of those were relaxed by a learned potential and then loosely by DFT, which in a few left the potential's cell as it was.", "A label such as F1 counts that element's sites, in the structure's order.", "The formation energy is relative to hcp Mg, hcp Zn, grey Sn and F₂ molecules.", "Our list of phases has no other structure of this formula, so none was compared.", "The gap of a halide in r²SCAN is typically 25 to 35% too narrow, by our tests."], "structure": {"cell": {"a": 6.832, "b": 6.98, "c": 6.494}, "sites": [["Mg", "4k", 0, 0, 0.2362], ["Zn", "2b", 0.5, 0, 0], ["Sn", "2c", 0.5, 0, 0.5], ["F", "4i", 0, 0.1946, 0], ["F", "4j", 0, 0.1689, 0.5], ["F", "8o", 0.2877, 0, 0.216]], "relaxed_in": "r²SCAN", "before_relaxation": {"source": "a calculated one from the Alexandria database", "space_group": "Cmmm", "cell": {"a": 6.953, "b": 7.084, "c": 6.574}, "sites": [["Mg", "4k", 0, 0, 0.2368], ["Zn", "2b", 0.5, 0, 0], ["Sn", "2c", 0.5, 0, 0.5], ["F", "4i", 0, 0.1932, 0], ["F", "4j", 0, 0.1692, 0.5], ["F", "8o", 0.2877, 0, 0.2183]]}}, "values": {"formation_energy_eV_per_atom": -3.064, "energy_above_hull_meV_per_atom": 103, "cohesive_energy_eV_per_atom": 4.33, "band_gap_eV": 3.89, "gap_is_direct": false, "least_direct_gap_eV": 4.19, "density_g_per_cm3": 4.13, "volume_Å3_per_atom": 12.9, "magnetic_order": "none", "formation_energy_with_spin_orbit_eV_per_atom": -3.061, "band_gap_with_spin_orbit_eV": 3.87, "least_direct_gap_with_spin_orbit_eV": 4.15, "dimensions_of_bonding": 3, "is_polar": false, "nearest_neighbours_Å": {"Mg–F": 1.97, "Zn–F": 2.02, "Sn–F": 2.31}, "neighbours": {"Mg": "6 F (2 at 1.97, 2 at 2.05 and 2 at 2.08 Å) [MgF₆ octahedron, angles 69 to 104°]", "Zn": "6 F (4 at 2.02 and 2 at 2.13 Å) [ZnF₆ octahedron]", "Sn": "6 F (2 at 2.31 and 4 at 2.35 Å) [SnF₆ octahedron, angles 76 to 104°]", "F1": "2 Mg at 2.05 Å and 1 Zn at 2.13 Å", "F2": "2 Mg at 2.08 Å (111° apart) and 1 Sn at 2.31 Å", "F3": "1 Mg at 1.97 Å, 1 Zn at 2.02 Å and 1 Sn at 2.35 Å"}, "shortest_distances_of_other_pairs_Å": {"Mg–Mg": 3.07, "Zn–Sn": 3.25, "Mg–Zn": 3.74, "Mg–Sn": 3.82}, "lowest_mixture_of_other_formulas": [{"formula": "MgF2", "space_group": "P4_2/mnm", "share_of_atoms": 0.5, "formation_energy_eV_per_atom": -3.835, "structure_is_from": "the Materials Project"}, {"formula": "ZnF2", "space_group": "P4_2/mnm", "share_of_atoms": 0.25, "formation_energy_eV_per_atom": -2.591, "structure_is_from": "the Materials Project"}, {"formula": "SnF2", "space_group": "Pbcn", "share_of_atoms": 0.25, "formation_energy_eV_per_atom": -2.406, "structure_is_from": "our own calculations"}], "energy_above_that_mixture_meV_per_atom": 103}, "notes_on_the_results": {"notes": ["Through its 6 F, Mg shares edges with 2 Mg, and corners with 4 Zn and 4 Sn. Through its 6 F, Zn shares edges with 2 Sn, and corners with 8 Mg. Through its 6 F, Sn shares edges with 2 Zn, and corners with 8 Mg.", "The SnF₂ in the mixture lies 4 meV per atom below a measured form, which is in space group C2/c (COD 1523455).", "No moments survive from a start with parallel spins.", "The band gap is indirect, from the zone-boundary point k = (0.5, 0.5, 0.5) to the zone-boundary point k = (0, 0, 0.5). The least direct gap lies at the zone-boundary point k = (0.5, 0.5, 0). Here k is in the reciprocal axes of the conventional cell."]}, "run_times": {"relaxation_and_ground_state": ["The learned potential PET-MAD, first guess at the structure, which DFT may not use (12 atoms): 16 s on 4 vCPUs (AMD EPYC).", "r²SCAN single point, 3 runs (12 atoms): from 7 s (36 k-points) to 12 s (256 k-points) on 4 vCPUs, summing to 28 s.", "r²SCAN relaxation (12 atoms, 72 k-points, 4 steps): 9 s on 4 vCPUs (AMD EPYC).", "r²SCAN single point with band energies, 3 runs (12 atoms, 72 k-points): from 9 s (bands at 18 k-points) to 12 s (bands at 39 k-points) on 4 vCPUs (AMD EPYC), summing to 33 s.", "r²SCAN+SOC single point with band energies (12 atoms, 36 k-points, bands at 11 k-points): 13 s on 4 vCPUs (AMD EPYC).", "Together these used 6.6 vCPU-minutes."]}}